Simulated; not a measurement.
{"formula": "TlBr", "space_group": "Pm-3m", "property": "the elastic constants, and the bulk, shear and Young's moduli, in HSE06", "method": {"name": "small strains in HSE06, starting from the crystal as relaxed in HSE06", "program": "dft", "run_in": "HSE06", "as_run": ["The DFT code strained the relaxed crystal in HSE06. Its stresses are corrected for a coarse k-mesh by runs of r²SCAN."], "in_general": "The crystal is relaxed in HSE06, with D3 dispersion if its ground state is in HSE06+D3 or has layers, chains or molecules, and strained slightly along each independent direction, in its magnetic order. Each cell's atoms are relaxed on a coarse k-mesh, and r²SCAN's change of stress on a fine one corrects for that, except in magnetic, correlated or nearly gapless insulators. The moduli are Hill's means at 0 K. The DFT code relaxes the crystal and each strained cell's atoms, and gives the stresses. Our own scripts combine them and fit the constants."}, "notes": ["The DFT code strained the relaxed crystal in HSE06. Its stresses are corrected for a coarse k-mesh by runs of r²SCAN."], "values": {"bulk_modulus_in_HSE06_in_GPa": 20, "shear_modulus_in_HSE06_in_GPa": 8, "Young's_modulus_in_HSE06_in_GPa": 21}, "structure": {"cell": {"a": 4.033}, "sites": [["Tl", "1a", 0, 0, 0], ["Br", "1b", 0.5, 0.5, 0.5]], "relaxed_in": "HSE06", "starting_structure": "a measured one from the Crystallography Open Database"}, "notes_on_the_results": {"notes": ["Elastic constants in GPa (atoms relaxed under strains of about 1%): C₁₁ = 37.5, C₁₂ = 11.9, C₄₄ = 5.8.", "A polycrystal, by Hill's mean: bulk modulus 20.5 GPa, shear modulus 8.0 GPa, Young's modulus 21.3 GPa, Poisson's ratio 0.33.", "Held at the hybrid's lattice and not its own, and with its atoms relaxed, r²SCAN gives a bulk modulus of 21.4 GPa and a shear modulus of 8.9 GPa."]}, "run_times": {"this_calculation": ["r²SCAN relaxation in a fixed cell for the elastic constants, 3 runs (2 atoms, 7×7×7 k-mesh, 1 step): 2 to 3 s each on 4 vCPUs (Intel Xeon), summing to 8 s.", "HSE06 relaxation in a fixed cell for the elastic constants, 2 runs (2 atoms, 5×5×5 k-mesh, 1 step): 5 to 6 s each on 16 vCPUs (Intel Xeon).", "r²SCAN single point for the elastic constants, 4 runs (2 atoms): from 1 s (5×5×5 k-mesh) to 2 s (7×7×7 k-mesh) on 4 vCPUs (Intel Xeon), summing to 6 s.", "Together these used 3.9 vCPU-minutes."]}}